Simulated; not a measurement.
{"formula": "Sr3CuNb2O9", "space_group": "C2/m", "property": "relaxed structure and formation energy", "method": {"name": "r²SCAN", "program": "dft", "known_error": "On oxides and halides in our tests, it missed measured formation enthalpies by 0.07 eV per atom and volumes by 1% on average. Its competing phases and elements may have used any of our builds. Put on one zero, their energies agreed within 0.13 meV per atom in nine of ten, but about one magnetic run in fifty ended in another state."}, "notes": ["A learned potential took the relaxation's first steps, and DFT finished it. No distortion of lower symmetry was looked for, except any that an order of spins or orbitals brings, so the crystal may be unstable against one.", "The hull is built from a list of measured and predicted phases of these elements, in the same method. Most of those were relaxed by a learned potential and then loosely by DFT, which in a few left the potential's cell as it was.", "In our tests the cohesive energies of 22 transition metals missed by 0.4 eV per atom on average, and a compound carries its elements' errors in proportion.", "A label such as Sr1 counts that element's sites, in the structure's order.", "The formation energy is relative to fcc Sr (ferromagnetic in r²SCAN, unlike the real metal; the moments lower that metal by about 8 meV per Sr atom), fcc Cu, bcc Nb and O₂ molecules.", "Our list of phases has no other structure of this formula, so none was compared.", "The relaxed crystal is itself among the listed phases, one from the Materials Project.", "Its gap is called direct or indirect in the zone of the magnetic cell, which is twice as large as the crystal's primitive cell and folds its bands.", "r²SCAN can choose the wrong magnetic order, or give one to a crystal that really has none."], "caution": "Some of these results are doubtful; see the notes after them.", "structure": {"cell": {"a": 10.028, "b": 5.549, "c": 6.986, "beta": 93.66}, "sites": [["Sr", "2a", 0, 0, 0], ["Sr", "4i", 0.3315, 0, 0.6717], ["Cu", "2c", 0, 0, 0.5], ["Nb", "4i", 0.3425, 0, 0.1806], ["O", "2b", 0, 0.5, 0], ["O", "4e", 0.25, 0.25, 0], ["O", "4i", 0.1992, 0, 0.3435], ["O", "8j", 0.0632, 0.2461, 0.6828]], "relaxed_in": "r²SCAN", "before_relaxation": {"source": "a calculated one from the Materials Project", "space_group": "C2/m", "cell": {"a": 10.227, "b": 5.61, "c": 7.1, "beta": 94.21}, "sites": [["Sr", "2a", 0, 0, 0], ["Sr", "4i", 0.3329, 0, 0.6734], ["Cu", "2c", 0, 0, 0.5], ["Nb", "4i", 0.344, 0, 0.1809], ["O", "2b", 0, 0.5, 0], ["O", "4e", 0.25, 0.25, 0], ["O", "4i", 0.2063, 0, 0.3495], ["O", "8j", 0.0574, 0.2445, 0.6863]]}}, "values": {"formation_energy_eV_per_atom": -2.867, "energy_above_hull_meV_per_atom": 15, "cohesive_energy_eV_per_atom": 6.05, "band_gap_eV": 1.35, "gap_is_direct": false, "least_direct_gap_eV": 1.42, "density_g_per_cm3": 5.62, "volume_Å3_per_atom": 12.93, "magnetic_order": "antiferromagnetic", "kind_of_order_is_decided_in_this_method": true, "net_moment_μB_per_formula_unit": 0.0, "dimensions_of_bonding": 3, "is_polar": false, "nearest_neighbours_Å": {"Nb–O": 1.89, "Cu–O": 1.95, "Sr–O": 2.57}, "neighbours": {"Sr1": "12 O at 2.71 to 3.02 Å [SrO₁₂ cuboctahedron]", "Sr2": "12 O at 2.57 to 3.09 Å [SrO₁₂ cuboctahedron]", "Cu": "6 O (4 at 1.95 and 2 at 2.34 Å) [CuO₆ octahedron, uneven bonds, angles 87 to 93°]", "Nb": "6 O at 1.89 to 2.08 Å [NbO₆ octahedron, uneven bonds, angles 85 to 95°]", "O1 and O2": "2 Nb at 2.06 to 2.08 Å (180° apart) and 4 Sr at 2.76 to 2.87 Å", "O3": "1 Nb at 1.89 Å, 1 Cu at 2.34 Å and 4 Sr (1 at 2.57, 2 at 2.79 and 1 at 3.02 Å)", "O4": "1 Nb at 1.92 Å, 1 Cu at 1.95 Å (Nb–O–Cu 166°) and 4 Sr (2 at 2.71, 1 at 3.02 and 1 at 3.09 Å)"}, "shortest_distances_of_other_pairs_Å": {"Sr–Nb": 3.36, "Sr–Cu": 3.46, "Cu–Nb": 3.84, "Sr–Sr": 3.91}, "lowest_mixture_of_other_formulas": [{"formula": "Sr5Nb4O15", "space_group": "P-3c1", "share_of_atoms": 0.8, "formation_energy_eV_per_atom": -3.215, "structure_is_from": "the Materials Project"}, {"formula": "SrCuO2", "space_group": "Cmcm", "share_of_atoms": 0.133, "formation_energy_eV_per_atom": -1.941, "structure_is_from": "the Materials Project"}, {"formula": "CuO", "space_group": "C2/c", "share_of_atoms": 0.067, "formation_energy_eV_per_atom": -0.771, "structure_is_from": "the Materials Project"}], "energy_above_that_mixture_meV_per_atom": 15}, "notes_on_the_results": {"notes": ["Through its 12 O, Sr1 shares faces with 6 Sr, 2 Cu and 6 Nb, and corners with 12 Sr. Through its 12 O, Sr2 shares faces with 6 Sr, 3 Cu and 5 Nb, and corners with 12 Sr. Through its 6 O, Cu shares faces with 8 Sr, and corners with 6 Nb. Through its 6 O, Nb shares faces with 8 Sr, and corners with 3 Cu and 3 Nb (Nb–O–Nb 180°).", "Without a U, the gap in r²SCAN of a compound with moments on an open d shell can be several times too narrow."]}, "run_times": {"relaxation_and_ground_state": ["The learned potential PET-MAD, first guess at the structure, which DFT may not use (15 atoms): 12 s on 4 vCPUs (AMD EPYC).", "r²SCAN single point, 6 runs (15 atoms): from 7 s (48 k-points, light settings) to 15 s (48 k-points, spin-polarised, light settings) on 4 vCPUs, summing to 74 s.", "r²SCAN single point, 6 runs (spin-polarised): from 10 s (30 atoms, 24 k-points, light settings) to 28 s (15 atoms, 240 k-points) on 16 vCPUs, summing to 84 s.", "r²SCAN single point, 2 runs (spin-polarised): 3 s (15 atoms, 288 k-points) and 5 s (30 atoms, 144 k-points) on one H100 GPU.", "r²SCAN relaxation (15 atoms, 48 k-points, spin-polarised, 6 steps): 12 s on 16 vCPUs (AMD EPYC).", "r²SCAN single point with band energies, 3 runs (30 atoms, 144 k-points, spin-polarised): from 52 s (bands at 29 k-points) to 64 s (bands at 112 k-points) on 16 vCPUs (AMD EPYC), summing to 3.0 min.", "r²SCAN single point with band energies (30 atoms, 144 k-points, bands at 15 k-points, spin-polarised): 5 s on one H100 GPU.", "Together these used 79 vCPU-minutes and 13 s of an H100."]}}